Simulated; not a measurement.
{"fragment": "Rh(MeCp)(chd)", "formula": "RhC12H15", "covered_by": "O*, 12 in the cell, or 7.6 a nm²", "abbreviations": {"MeCp": "methylcyclopentadienyl, C6H7", "chd": "1,3-cyclohexadiene, C6H8"}, "face": "Rh(111)", "about": "Part of a network of reactions for the thermal atomic layer deposition of Rh on itself. The slab was cut from the crystal at rev-vdW-DF2's lattice (a = 3.811 Å), and is 6.6 Å thick, with its lowest 50% of atoms held. In rev-vdW-DF2's tests of this slab with Cl, CO and an adatom, a finer k-mesh than the energies' moved an energy of adsorption by up to 0.01 eV (0.6%), a wider cell (where the site was the same) by 0.04 eV (2.1%), and more held layers by 0.06 eV (3.0%), where the percentages are of those energies' mean size. The clean slab has no moment in rev-vdW-DF2, but r²SCAN+rVV10 has a magnetic state that is 3 meV an atom lower, which isn't used.", "method": "Plane-wave PAW DFT in our DFT code. rev-vdW-DF2 made the structures and vibrations, from starts that learned potentials proposed, and r²SCAN+rVV10, optB88-vdW and RPBE are single points on those structures. optB88-vdW is close kin to rev-vdW-DF2, so their agreement shows little. RPBE has no dispersion, so it binds large fragments too weakly, to the slab and to each other. A star marks what is adsorbed. Energies are electronic, with no zero-point energy unless they say so. PET-MAD ran with D3 dispersion. The slab is Rh100, with its lowest 50 atoms held, in a cell of 1.57 nm² by 27.5 Å, with a dipole correction. Its k-mesh is 2×2 shifted for structures and 3×3 for energies, which are extrapolated from a Gaussian smearing of 0.2 eV. Each energy had a search for lower electronic states. rev-vdW-DF2's also tested for a magnet, and the other methods have spin only where it found one. In a bond or a structure the slab's atoms are marked (s) and the layer's (l), and z is from the slab's highest atom under the layer alone. Atoms count as bonded within 1.22 times the sum of their covalent radii plus 0.1 Å, and hollows of different stacking aren't told apart. Wavenumbers are with the slab held still, so by the reduced mass the stretch of a bond to one of its atoms is too low, by up to about half where that atom is much the lighter. The layer is held still too, so the stretch of a heavy atom's bond to one of its light atoms can be several times too low. The layer's copies are spectators, and whatever the equation names is added to them. Every structure has that same count, which stay whole on the slab but are arranged anew, and its energy is taken against the layer alone, as its own search arranged it, which needn't be the lowest way. What is added can squeeze the spectators into the rest of a small cell, which can cost more than on a wide face at this coverage. Only a metal atom that is added, bare or in a complex, may bond to spectators, and not if one of its ligands is their like. Any other bond to one counts as another species, and so as another step. Whether such a layer would form, or last at a process's temperature, isn't tested here.", "the_layer_alone_in_rev-vdW-DF2": {"copies_by_their_bonds": {"O to 3 Rh": 12}}, "known_errors": ["Against 9 binding energies of H, O and small molecules on Ru, Rh and Ir, derived from measurements, the mean absolute error was 0.33 eV (29% of the mean size) in rev-vdW-DF2, 0.49 (43%) in r²SCAN+rVV10, 0.33 (29%) in optB88-vdW and 0.29 (25%) in RPBE. In rev-vdW-DF2, all of them were too strong. RPBE's error is mostly that of NH₃ and two alkanes, which it binds too weakly or not at all. In rev-vdW-DF2, 7 differences between them of over 0.2 eV (0.61 on average) were 25% off, and 100% had the right sign. So rev-vdW-DF2 missed our pass mark (0.2 eV and 25%, with differences under 50% off and 85% right in sign). Trends between faces are barely tested. No measured case had a halogen, a precursor or a large ligand, or was on Mo or a compound.", "In all 26 whole reactions that were checked against tabulated enthalpies (of metal halides, carbonyls and RuO₄), all four methods put the way from the gaseous precursor to the film too far uphill, by a mean 1.6 to 1.9 eV a molecule (47% to 57% of the mean size). Their spread doesn't show this error, and how it's shared among the steps is unknown.", "That check is of clean faces. Among spectators only two values were checked, water's binding among O on Ru and CO's barrier to burning among O on Rh (with 0.44 of a layer, against the measured 0.5), and the mean absolute error was 0.18 eV (20% of the mean size) in rev-vdW-DF2, 0.33 (37%) in r²SCAN+rVV10, 0.18 (21%) in optB88-vdW and 0.27 (30%) in RPBE. These are too few for a pass.", "A lower arrangement may exist. A fragment that is no step's reactant has seldom had such a start.", "Of 161 random states and tops on covered faces, a search twice as long from another seed found one lower by over 0.1 eV for 29 (18%), by 1.12 eV at most, and only a higher one for 25. It found one for 1 of the 2 that had none.", "In 14 random cases with no spin in the narrower cells, VASP's r²SCAN+rVV10 gave the saddles' heights over their two ends within 0.008 eV of this program's on average (1.0% of their mean size), and 0.04 eV at worst."], "search": "The learned potential PET-MAD relaxed 56 starts, and then 32 changes to the lowest. The starts brought the free molecule down onto the layer or into a hole in it, or took its poses from the clean face, so a lower form may lie behind a barrier. Another learned potential relaxed the lowest again. DFT relaxed 6 of the proposed structures.", "reaction": "Rh(MeCp)(chd)(g) → Rh(MeCp)(chd)*", "its_energy_eV": {"covered": {"rev-vdW-DF2": -1.16, "r²SCAN+rVV10": -1.33, "optB88-vdW": -1.42, "RPBE": 0.09, "range": "1.51 eV, 151% of their mean size (0.26 eV without RPBE)", "signs": "differ, but only by RPBE's"}, "clean": {"rev-vdW-DF2": -1.35, "r²SCAN+rVV10": -1.73, "optB88-vdW": -1.36, "RPBE": 0.51}}, "rise_from_the_clean_face_eV": {"rev-vdW-DF2": 0.19, "r²SCAN+rVV10": 0.4, "optB88-vdW": -0.06, "RPBE": -0.42, "range": "0.82 eV, 307% of their mean size (0.46 eV without RPBE)", "signs": "differ"}, "in_rev-vdW-DF2": {"bonded": "no bond to the slab", "bonded_on_the_clean_face": "C to 1 Rh (×4)", "bonds_to_the_slab_Å": "none, and the nearest contact is 2.71 Å", "own_bonds_Å": {"Rh1–C6": 2.22, "C2–C6": 1.49, "Rh1–C7": 2.24, "C6–C7": 1.44, "Rh1–C9": 2.25, "C7–C9": 1.43, "Rh1–C11": 2.21, "C9–C11": 1.43, "Rh1–C13": 2.21, "C6–C13": 1.44, "C11–C13": 1.43, "Rh1–C15": 2.14, "Rh1–C17": 2.13, "C15–C17": 1.44, "Rh1–C19": 2.19, "C17–C19": 1.42, "C19–C21": 1.51, "C21–C24": 1.54, "Rh1–C27": 2.19, "C15–C27": 1.42, "C24–C27": 1.51}, "bader_charge_e": 0.54, "bader_charges_e": {"Rh1": 0.51, "C2": 0.04, "C6": -0.06, "C7": -0.09, "C9": -0.07, "C11": -0.08, "C13": -0.09, "C15": -0.08, "C17": -0.09, "C19": -0.08, "C21": 0.05, "C24": 0.04, "C27": -0.08}, "work_function_eV": {"the_layer_alone": 6.37, "with_it": 4.69}, "wavenumbers_cm-1": "21 25 30 41 53 56 60 86 108 121 187 197 213 299 310 328 335 365 379 431 514 542 566 567 595 613 766 782 786 802 812 818 836 838 873 882 897 908 912 962 962 991 991 1008 1011 1026 1039 1055 1111 1131 1157 1213 1215 1220 1252 1303 1317 1324 1349 1369 1379 1390 1394 1408 1431 1433 1436 1454 1459 2888 2894 2911 2936 2976 2995 3025 3054 3062 3065 3083 3094 3130 3138 3152", "to_the_nearest_spectators_Å": ["H23–O(l) 2.53", "H3–O(l) 2.66", "H5–O(l) 2.72"], "structure_Å": "Rh1 0.00 0.00 4.74; C2 1.20 -3.02 4.03; H3 0.40 -3.18 3.30; H4 0.92 -3.51 4.98; H5 2.10 -3.53 3.64; C6 1.49 -1.57 4.23; C7 1.92 -0.92 5.44; H8 2.04 -1.41 6.40; C9 2.16 0.46 5.16; H10 2.49 1.21 5.87; C11 1.87 0.68 3.78; H12 1.95 1.63 3.24; C13 1.48 -0.57 3.20; H14 1.18 -0.74 2.17; C15 -1.44 1.35 5.55; H16 -1.11 2.21 6.12; C17 -1.58 0.06 6.17; H18 -1.34 -0.08 7.23; C19 -1.84 -1.03 5.30; H20 -1.75 -2.04 5.72; C21 -2.74 -0.89 4.09; H22 -3.79 -1.06 4.41; H23 -2.51 -1.68 3.37; C24 -2.59 0.50 3.43; H25 -2.27 0.38 2.38; H26 -3.56 1.03 3.38; C27 -1.60 1.38 4.14; H28 -1.31 2.30 3.62; O(l) -1.37 -2.07 1.15; O(l) -0.17 -4.63 1.15; O(l) 2.60 -4.48 1.15"}, "notes": ["Rh(MeCp)(chd)* is bound differently on the clean face (C to 1 Rh (×4)), so the two faces' values are of unlike states."], "doubts": ["Some of these results are doubtful; see the notes after them."], "notes_on_the_results": {"doubts": ["Rh(MeCp)(chd)* has no bond to the surface, but a Bader charge of +0.54 e in rev-vdW-DF2. The energy of such a transfer of charge depends on the cell's area, and these functionals tend to overstate it."]}, "run_times": ["a search for a fragment's layers with the learned potential PET-MAD (133 atoms): 1,316 s on 16 vCPUs (AMD EPYC).", "anneals by molecular dynamics, and relaxations with a learned potential, and not DFT (112 atoms): 91 s on one shared H100.", "relaxations with a learned potential, and not DFT, 2 runs (112 to 140 atoms): 1 to 2 s each on one shared H100.", "rev-vdW-DF2 relaxation of a slab in our DFT code, 10 runs (112 to 140 atoms): 83 to 2,213 s each on 16 vCPUs (AMD EPYC, Intel Xeon).", "rev-vdW-DF2 single point on a slab in our DFT code, with a search for lower electronic states, 4 runs (112 to 140 atoms): 72 to 3,202 s each on 16 vCPUs (AMD EPYC, Intel Xeon).", "a search for a fragment's poses with the learned potential PET-MAD (128 atoms): 1,132 s on 16 vCPUs (AMD EPYC).", "a search for a fragment's poses among spectators with the learned potential PET-MAD (140 atoms): 518 s on 16 vCPUs (Intel Xeon).", "r²SCAN+rVV10 single point on a slab in our DFT code, with a search for lower electronic states, 2 runs (112 to 140 atoms): 408 to 1,406 s each on 16 vCPUs (AMD EPYC, Intel Xeon).", "optB88-vdW single point on a slab in our DFT code, with a search for lower electronic states, 2 runs (112 to 140 atoms): 104 to 267 s each on 16 vCPUs (AMD EPYC).", "RPBE single point on a slab in our DFT code, with a search for lower electronic states, 2 runs (112 to 140 atoms): 100 to 281 s each on 16 vCPUs (AMD EPYC, Intel Xeon).", "rev-vdW-DF2 force constants of an adsorbate by finite differences in our DFT code, 5 runs (140 atoms): 1,530 to 3,940 s each on 16 vCPUs (AMD EPYC, Intel Xeon)."]}